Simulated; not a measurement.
{"formula": "PbTiO3", "space_group": "C2/m", "property": "band gap", "method": {"name": "HSE06, without phonons or spin–orbit coupling, but for the values that name the coupling", "program": "dft", "known_error": "In our tests on 25 oxides of early transition metals to which it gave 2 to 4 eV, HSE06 missed the measured gap, mostly an edge of absorption, by 0.4 eV on average, and was usually too wide."}, "notes": ["HSE06's band edges were sought on its k-mesh, at points where the ground state's bands lie at or near their edges, and where its own levels pointed to a narrower gap. So a place that symmetry doesn't fix is usually taken from those bands, and is only rough.", "The change that spin–orbit coupling makes to the gap is from HSE06 made self-consistent with it.", "Coordinates of k are in the reciprocal axes of the conventional cell."], "caution": "The crystal's structure or ground state is in some doubt; see the notes after the results.", "values": {"band_gap_eV": 3.45, "gap_type": "indirect", "valence_top_at": "zone-boundary point k = (0.5, 0.5, 0)", "conduction_bottom_at": "zone-boundary point k = (1, 0, −0.5)", "least_direct_gap_eV": 3.75, "least_direct_gap_at": "near k = (0.92, 0.41, −0.01)", "band_gap_with_spin_orbit_eV": 3.24, "least_direct_gap_with_spin_orbit_eV": 3.56}, "structure": {"cell": {"a": 13.929, "b": 3.514, "c": 6.817, "beta": 113.31}, "sites": [["Pb", "4i", 0.1072, 0, 0.308], ["Ti", "4i", 0.3415, 0, 0.1669], ["O", "4i", 0.1814, 0, 0.9575], ["O", "4i", 0.3224, 0, 0.4108], ["O", "4i", 0.4804, 0, 0.2355]], "relaxed_in": "r²SCAN+rVV10", "starting_structure": "a calculated one from the Alexandria database"}, "ground_state": {"method": "r²SCAN+rVV10", "program": "dft", "energy_above_hull_meV_per_atom": 127, "band_gap_eV": 2.74, "band_gap_with_spin_orbit_eV": 2.54, "magnetic_order": "none"}, "notes_on_the_results": {"notes": ["The remaining notes are on the crystal's structure and ground state.", "The crystal lies 127 meV per atom above another structure of this formula, a measured one (COD 2107521) in space group P4mm."]}, "run_times": {"this_property": ["HSE06 single point with band energies, 2 runs (10 atoms): 11 s (36 k-points, bands at 2 k-points) and 16 s (80 k-points, bands at 5 k-points) on 16 vCPUs (AMD EPYC).", "HSE06+SOC single point with band energies (10 atoms, 36 k-points, bands at 2 k-points): 60 s on 16 vCPUs (AMD EPYC).", "Together these used 23 vCPU-minutes."]}}